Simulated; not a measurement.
{"material": "amorphous SiO₂/largely crystalline HfO₂ with an oxide layer of 50% Nb and 50% Tm, at 10.9×10¹⁴ cations/cm²", "family": "thinner and thicker dipole layers between amorphous silica and largely crystalline hafnia", "design": {"dopant": "Nb", "codopant": "Tm", "share": 50, "cations": 12}, "added_cations_1e14_per_cm2": {"Nb": 5.44, "Tm": 5.44}, "method": "Learned potentials made this structure. NEP89 quenched the two films, and PET-MAD relaxed them, and then, with every mass set to 25 u, melted the middle of the stack at 5000 K, held it at 3200 K for 4.5 ps, cooled it to 1400 K in 9 ps and then to 100 K, and relaxed it. r²SCAN in our DFT code at 500 eV (PAW, Γ point, dipole correction) then relaxed it for up to 12 steps, towards 0.12 eV/Å. Atoms tagged 0 stayed where the potentials put them, and those tagged 2 moved as one body. The undoped stacks' and crystalline oxides' values were calculated beforehand in our DFT code, with the same PAW files. A threshold shift is the vacuum step of a blank, which is the same stack with a layer of HfO₂, less this stack's. The learned potential is poor for open 4f shells, so it melted Lu in place of Tm, and only the DFT relaxation tells the two apart. There Tm is trivalent, with its 4f electrons held in the core, so their levels are left out of the gap. The blank's layer has as many cations as this one. What HSE06 adds to the blank is taken from a blank with eight. No cell was tested for whether bonds still join the silica to the hafnia.", "check_against_measurements": "At this dose the method failed its check. With La, Al and Y, mean shifts from the blank were 0.37 V off, where predicting no shift gives 0.29, though the three came out in the measured order. From the stack with no layer, which wasn't the check's zero, they were 0.20 V off. The measured values were interpolated or scaled from other doses, and the other elements and quantities are unchecked at this one. No measured shift was compared for Nb. No measured shift was compared for Tm.", "limits": "There is no silicon channel, gate metal or fixed charge, and the layer was put at the interface by hand. The potentials have no explicit long-range electrostatics. PET-MAD's energies favour large dipoles more than r²SCAN's do, so it probably exaggerates differences between layers. The slab's free faces can set its gap. The melt's height is fixed by an assumed volume for each oxide, which the added thickness mostly repeats.", "note": "This is one small glass. Its step scatters from glass to glass by 0.6 to 1.2 V, depending on the layer, so only the mean of many is a prediction. A state's shares are as our DFT code divides it among the atoms, and another division would give other shares.", "caution": "Some of these results are doubtful; see the notes after them.", "zero_of_the_shifts": "The blank only adds HfO₂ to HfO₂, which should shift nothing, yet its vacuum step lies 0.41 ± 0.05 V from that of the stack with no layer, for an unknown cause. So the zero of these shifts is unsure by about that much, and those from the blank were mostly more negative than the measured ones. This layer's mean shift is negative from the blank and positive from the stack with no layer, so the calculation doesn't show which way it moves a threshold.", "threshold_shift_of_all_cells_V": {"mean": -0.107, "standard_error": 0.078, "cells": 128, "mean_from_the_stack_with_no_layer": 0.303}, "r2SCAN": {"vacuum_step_hafnia_less_silica_eV": -2.016, "slab_gap_eV": 3.425, "highest_filled_state_shares": {"O": 0.96, "Si": 0.02, "Hf": 0.0, "Tm": 0.01, "Nb": 0.0}, "lowest_empty_state_shares": {"O": 0.34, "Si": 0.0, "Hf": 0.04, "Tm": 0.01, "Nb": 0.61}, "threshold_shift_V": 0.919, "largest_force_left_eV_per_angstrom": 0.117, "dopants": {"Nb": {"effective_coordination_number": 4.71, "oxygen_bond_angstrom": 1.918, "share_of_its_oxygens_on_Si": 0.3, "share_of_its_oxygens_on_Hf": 0.41}, "Tm": {"effective_coordination_number": 5.7, "oxygen_bond_angstrom": 2.241, "share_of_its_oxygens_on_Si": 0.52, "share_of_its_oxygens_on_Hf": 0.22}}, "Si_O_Si_bridges": 37, "oxygens_on_one_Si": 22, "O_O_bonds": 0}, "structure_from_the_learned_potentials": {"cell_angstrom": [10.5, 10.5, 31.0], "elements": "O O Si O Si Si Si O O O O Si O O O O O O O Si O Si O Si O Si Si O O Si O Si O O O O O Si O O Si O Si Si O O Si O O O O Si Si O O O Si O Si O O O O O O O O Si O Si Si O O O O O Hf O O Hf Hf Hf O O Hf O O O O O Hf O O Hf Hf Hf Hf O O O O O Hf O Hf O O O Hf O O O O O O O Hf Hf Hf Hf Hf O Hf Hf O O O O O O Hf O O Hf O O O Hf O O Hf O O O O O Tm O O Tm Nb O O Nb O O Tm O O O O Nb O O Tm O O O O Nb O O O O O O Tm Tm Nb Nb", "tags": "101011100100100101101010100100100100001110111010000001001110011101100010112121111111211222211212121111211221211222221111112121111111211112211111111111111111111111111111111111111111", "positions_angstrom": [[3.664, 1.456, 9.946], [4.858, 1.587, 7.536], [4.843, 6.685, 9.455], [4.294, 5.002, 6.614], [8.637, 3.347, 15.522], [2.652, 1.975, 11.113], [4.146, 3.326, 16.353], [9.667, 4.363, 6.019], [8.791, 8.791, 8.162], [1.274, 1.169, 10.649], [9.619, 6.216, 7.682], [8.195, 3.984, 6.639], [4.013, 5.542, 10.249], [8.882, 0.385, 5.067], [7.023, 5.058, 6.283], [9.983, 2.949, 10.099], [2.601, 3.229, 5.803], [5.068, 3.644, 11.853], [7.59, 3.264, 10.915], [2.325, 1.642, 5.904], [4.895, 7.855, 14.095], [7.65, 1.052, 5.913], [0.533, 5.785, 11.711], [9.894, 7.629, 8.418], [8.562, 3.319, 13.896], [5.708, 5.776, 6.871], [1.197, 8.036, 6.143], [6.444, 7.425, 16.047], [0.794, 8.129, 7.74], [0.125, 5.529, 6.588], [9.142, 7.712, 14.85], [8.999, 10.402, 8.168], [2.305, 1.253, 7.507], [0.911, 8.531, 16.072], [0.942, 1.291, 5.161], [7.701, 0.554, 7.465], [5.988, 5.991, 8.459], [3.509, 1.893, 8.413], [5.076, 10.146, 12.484], [8.712, 7.034, 12.24], [3.806, 4.624, 11.582], [0.524, 9.231, 5.29], [9.111, 8.225, 13.279], [1.199, 10.115, 15.622], [10.127, 3.66, 16.124], [8.339, 3.732, 8.236], [10.462, 7.205, 15.691], [3.242, 3.494, 8.423], [4.696, 9.592, 6.979], [5.389, 7.23, 6.209], [7.774, 2.646, 5.86], [4.857, 0.524, 6.278], [4.173, 8.086, 6.887], [8.825, 5.369, 10.241], [3.883, 7.493, 8.381], [3.593, 0.827, 5.294], [8.655, 3.842, 9.823], [5.354, 7.684, 10.646], [9.705, 6.41, 11.104], [1.544, 5.079, 7.248], [6.196, 0.616, 5.38], [8.198, 1.819, 15.909], [2.578, 3.583, 11.253], [10.099, 7.553, 10.005], [0.556, 6.672, 5.522], [9.317, 0.439, 9.66], [0.216, 8.473, 12.955], [10.387, 0.167, 5.647], [2.803, 8.039, 6.026], [2.924, 4.26, 7.018], [10.147, 1.439, 10.635], [10.269, 0.291, 7.258], [8.31, 6.128, 21.39], [8.469, 0.971, 23.102], [6.097, 4.439, 24.109], [2.746, 6.233, 19.53], [1.822, 6.185, 25.086], [5.084, 6.138, 22.564], [2.361, 0.985, 21.722], [9.024, 8.03, 21.138], [4.716, 6.241, 20.379], [1.609, 2.637, 20.632], [4.543, 7.63, 18.839], [8.441, 7.944, 23.175], [9.507, 0.936, 24.864], [7.471, 2.734, 21.357], [6.426, 2.667, 18.332], [6.095, 0.938, 24.116], [8.293, 2.686, 25.21], [3.152, 7.937, 25.047], [6.985, 6.191, 23.491], [2.537, 10.263, 14.706], [3.601, 9.457, 17.315], [1.822, 9.682, 25.089], [4.109, 7.998, 23.24], [6.986, 2.687, 23.491], [9.047, 4.231, 21.075], [8.291, 6.18, 25.206], [6.314, 9.321, 17.899], [10.122, 2.333, 21.085], [7.659, 9.623, 21.478], [3.236, 7.854, 21.382], [9.509, 4.437, 24.851], [6.374, 0.719, 19.982], [5.501, 2.583, 20.159], [3.148, 0.934, 25.037], [0.071, 2.678, 24.147], [6.062, 7.673, 20.85], [6.986, 9.688, 23.494], [8.471, 4.328, 23.121], [2.617, 6.168, 23.247], [8.291, 9.682, 25.217], [0.07, 6.184, 24.15], [0.069, 9.682, 24.159], [6.095, 7.938, 24.118], [0.782, 4.432, 25.923], [4.053, 4.371, 23.225], [3.884, 0.939, 23.154], [1.867, 9.612, 20.999], [10.263, 9.999, 18.544], [1.808, 6.165, 21.332], [3.714, 10.075, 19.903], [9.508, 7.937, 24.859], [5.578, 9.299, 19.88], [3.15, 4.438, 25.035], [0.558, 4.62, 21.168], [10.213, 9.975, 20.794], [2.592, 9.574, 23.199], [3.59, 2.282, 19.632], [8.541, 4.241, 19.124], [8.054, 7.849, 17.312], [5.041, 9.752, 22.544], [0.782, 0.937, 25.933], [2.982, 0.692, 18.283], [5.588, 10.31, 15.404], [1.212, 0.36, 17.08], [7.034, 6.4, 18.363], [1.821, 2.683, 25.084], [0.781, 7.931, 25.931], [9.638, 6.658, 16.982], [8.585, 0.928, 20.958], [5.067, 2.605, 22.366], [1.334, 0.871, 19.487], [2.69, 2.788, 23.274], [2.781, 8.556, 12.221], [3.341, 4.623, 21.318], [8.548, 0.865, 13.879], [4.569, 3.247, 14.794], [3.701, 7.197, 16.27], [1.276, 10.344, 12.794], [7.011, 4.581, 18.085], [1.546, 8.778, 18.982], [7.668, 4.413, 16.287], [2.794, 7.569, 17.992], [0.53, 7.711, 21.456], [4.049, 1.827, 16.966], [5.063, 5.731, 14.892], [8.936, 0.957, 18.961], [1.182, 3.553, 18.708], [0.065, 0.212, 14.626], [8.972, 8.344, 19.15], [4.634, 8.458, 12.315], [6.536, 5.094, 13.556], [0.85, 6.132, 14.907], [4.51, 1.154, 14.04], [5.033, 4.569, 16.938], [2.57, 3.862, 16.31], [6.524, 1.798, 13.352], [3.572, 5.606, 12.882], [6.821, 3.514, 12.66], [9.852, 1.084, 12.174], [8.899, 9.709, 17.024], [1.539, 6.211, 17.471], [8.115, 9.451, 13.236], [5.75, 4.608, 19.854], [2.922, 1.332, 12.557], [1.68, 6.741, 13.059], [7.328, 0.793, 17.571], [1.031, 4.444, 17.129], [5.068, 8.719, 16.151]]}, "structure_after_r2SCAN": {"cell_angstrom": [10.5, 10.5, 31.0], "elements": "O O Si O Si Si Si O O O O Si O O O O O O O Si O Si O Si O Si Si O O Si O Si O O O O O Si O O Si O Si Si O O Si O O O O Si Si O O O Si O Si O O O O O O O O Si O Si Si O O O O O Hf O O Hf Hf Hf O O Hf O O O O O Hf O O Hf Hf Hf Hf O O O O O Hf O Hf O O O Hf O O O O O O O Hf Hf Hf Hf Hf O Hf Hf O O O O O O Hf O O Hf O O O Hf O O Hf O O O O O Tm O O Tm Nb O O Nb O O Tm O O O O Nb O O Tm O O O O Nb O O O O O O Tm Tm Nb Nb", "tags": "101011100100100101101010100100100100001110111010000001001110011101100010112121111111211222211212121111211221211222221111112121111111211112211111111111111111111111111111111111111111", "positions_angstrom": [[3.645, 1.427, 9.942], [4.858, 1.587, 7.536], [4.82, 6.65, 9.433], [4.294, 5.002, 6.614], [8.447, 3.175, 15.393], [2.603, 1.918, 11.094], [3.933, 3.164, 16.24], [9.667, 4.363, 6.019], [8.791, 8.791, 8.162], [1.238, 1.114, 10.596], [9.619, 6.216, 7.682], [8.195, 3.984, 6.639], [3.948, 5.509, 10.19], [8.882, 0.385, 5.067], [7.023, 5.058, 6.283], [9.968, 2.942, 10.117], [2.601, 3.229, 5.803], [4.97, 3.544, 11.718], [7.533, 3.146, 10.838], [2.325, 1.642, 5.904], [4.73, 7.758, 14.027], [7.65, 1.052, 5.913], [0.443, 5.691, 11.656], [9.894, 7.629, 8.418], [8.43, 3.177, 13.773], [5.708, 5.776, 6.871], [1.197, 8.036, 6.143], [6.242, 7.162, 15.914], [0.794, 8.129, 7.74], [0.125, 5.529, 6.588], [8.972, 7.494, 14.777], [8.999, 10.402, 8.168], [2.305, 1.253, 7.507], [0.726, 8.307, 15.971], [0.942, 1.291, 5.161], [7.701, 0.554, 7.465], [5.988, 5.991, 8.459], [3.509, 1.893, 8.413], [4.955, 10.061, 12.435], [8.597, 6.928, 12.169], [3.727, 4.552, 11.489], [0.524, 9.231, 5.29], [8.992, 8.081, 13.233], [1.033, 9.88, 15.481], [9.923, 3.475, 16.012], [8.339, 3.732, 8.236], [10.295, 6.958, 15.603], [3.242, 3.494, 8.423], [4.696, 9.592, 6.979], [5.389, 7.23, 6.209], [7.774, 2.646, 5.86], [4.857, 0.524, 6.278], [4.173, 8.086, 6.887], [8.729, 5.324, 10.206], [3.883, 7.493, 8.381], [3.593, 0.827, 5.294], [8.619, 3.793, 9.813], [5.325, 7.624, 10.639], [9.626, 6.344, 11.056], [1.544, 5.079, 7.248], [6.196, 0.616, 5.38], [8.033, 1.643, 15.775], [2.479, 3.526, 11.205], [10.062, 7.516, 10.006], [0.556, 6.672, 5.522], [9.281, 0.435, 9.654], [0.103, 8.329, 12.933], [10.387, 0.167, 5.647], [2.803, 8.039, 6.026], [2.924, 4.26, 7.018], [10.123, 1.422, 10.611], [10.269, 0.291, 7.258], [8.129, 5.833, 21.226], [8.291, 0.668, 22.902], [5.92, 4.135, 23.898], [2.571, 5.942, 19.319], [1.645, 5.881, 24.875], [4.907, 5.832, 22.371], [2.163, 0.694, 21.545], [8.85, 7.741, 20.938], [4.55, 5.953, 20.168], [1.421, 2.361, 20.456], [4.361, 7.38, 18.675], [8.261, 7.66, 22.973], [9.33, 0.633, 24.653], [7.289, 2.436, 21.166], [6.235, 2.4, 18.156], [5.918, 0.635, 23.905], [8.116, 2.382, 25.0], [2.974, 7.633, 24.836], [6.808, 5.887, 23.28], [2.391, 10.009, 14.593], [3.432, 9.224, 17.158], [1.645, 9.379, 24.878], [3.935, 7.69, 23.03], [6.808, 2.384, 23.28], [8.871, 3.934, 20.876], [8.114, 5.877, 24.995], [6.148, 9.024, 17.777], [9.937, 2.042, 20.904], [7.471, 9.334, 21.274], [3.066, 7.544, 21.183], [9.332, 4.133, 24.64], [6.16, 0.438, 19.79], [5.318, 2.293, 19.974], [2.97, 0.631, 24.826], [-0.107, 2.375, 23.937], [5.877, 7.386, 20.699], [6.808, 9.385, 23.283], [8.292, 4.018, 22.921], [2.436, 5.863, 23.045], [8.113, 9.379, 25.006], [-0.108, 5.88, 23.939], [-0.108, 9.379, 23.948], [5.917, 7.635, 23.907], [0.605, 4.128, 25.713], [3.876, 4.079, 23.02], [3.693, 0.64, 22.941], [1.677, 9.332, 20.802], [10.071, 9.735, 18.351], [1.635, 5.874, 21.118], [3.512, 9.801, 19.73], [9.33, 7.633, 24.649], [5.379, 9.019, 19.738], [2.972, 4.135, 24.825], [0.372, 4.335, 20.998], [10.026, 9.692, 20.611], [2.422, 9.27, 22.999], [3.4, 2.006, 19.444], [8.372, 3.976, 18.936], [7.86, 7.579, 17.147], [4.861, 9.455, 22.328], [0.604, 0.633, 25.722], [2.79, 0.45, 18.11], [5.499, 10.15, 15.398], [1.035, 0.126, 16.933], [6.822, 6.143, 18.235], [1.644, 2.38, 24.873], [0.604, 7.627, 25.72], [9.442, 6.367, 16.862], [8.418, 0.64, 20.753], [4.881, 2.309, 22.168], [1.148, 0.6, 19.318], [2.504, 2.495, 23.07], [2.669, 8.456, 12.091], [3.168, 4.346, 21.115], [8.436, 0.734, 13.755], [4.434, 3.173, 14.698], [3.513, 6.972, 16.115], [1.184, 10.217, 12.675], [6.804, 4.328, 17.94], [1.357, 8.518, 18.803], [7.424, 4.213, 16.122], [2.612, 7.322, 17.827], [0.346, 7.411, 21.255], [3.817, 1.614, 16.732], [4.934, 5.536, 14.76], [8.728, 0.668, 18.774], [0.991, 3.307, 18.564], [-0.077, 0.031, 14.507], [8.809, 8.058, 18.966], [4.517, 8.377, 12.24], [6.431, 4.98, 13.417], [0.68, 5.92, 14.782], [4.407, 1.029, 14.023], [4.807, 4.359, 16.921], [2.362, 3.681, 16.148], [6.372, 1.687, 13.27], [3.512, 5.51, 12.808], [6.705, 3.391, 12.549], [9.814, 1.0, 12.126], [8.69, 9.442, 16.847], [1.314, 6.014, 17.311], [7.989, 9.304, 13.192], [5.61, 4.311, 19.731], [2.832, 1.258, 12.536], [1.594, 6.638, 13.002], [7.106, 0.515, 17.358], [0.83, 4.228, 17.002], [4.904, 8.509, 16.009]]}, "notes_on_the_results": {"known_limit": "Where our DFT code holds a lanthanide's 4f shell in the core, it uses pslibrary's PAW files with an added f projector. That projector was set by agreement with VASP, so a repeat in VASP isn't wholly independent. "}, "run_times": ["melt and quench of 2 cells with the learned potential PET-MAD, 64 runs (180 atoms): 2,581 to 5,042 s each on 4 vCPUs (AMD EPYC, Intel Xeon).", "r²SCAN relaxation in our DFT code, 128 runs (180 atoms): 157 to 736 s each on 16 vCPUs (AMD EPYC, Intel Xeon).", "HSE06 single point in our DFT code, 4 runs (180 atoms): 952 to 1,019 s each on 16 vCPUs (AMD EPYC)."]}